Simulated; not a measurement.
{"formula": "DyCd", "space_group": "Pm-3m", "property": "magnetic ground state among collinear orders", "method": {"name": "r²SCAN", "program": "our DFT code", "known_error": "On metals with no moment on V to Ni or in an f shell in our tests, it told rightly whether a magnet has a net moment or is an antiferromagnet in 4 of 7, gave moments to 7 of 18 that have no magnetic order, and made weak magnets' moments several times too large. Its competing phases and elements may have used one too. Put on one zero, their energies agreed within 0.13 meV per atom in nine of ten, but about one magnetic run in fifty ended in another state."}, "notes": ["Dy is calculated as trivalent, with its 4f electrons held in the core, so their moment and levels are left out. Its PAW file is pslibrary's, regenerated with an added f projector that was set by agreement with VASP."], "values": {"magnetic_order_without_4f_moments": "none", "kind_of_order_is_decided_in_this_method": true, "net_moment_without_4f_moments_μB_per_formula_unit": 0.0}, "structure": {"cell": {"a": 3.72}, "sites": [["Dy", "1a", 0, 0, 0], ["Cd", "1b", 0.5, 0.5, 0.5]], "relaxed_in": "r²SCAN", "starting_structure": "a calculated one from the Materials Project"}, "ground_state": {"method": "r²SCAN", "program": "our DFT code", "energy_above_hull_meV_per_atom": 0}, "notes_on_the_results": {"notes": ["No lower state came from starting with parallel or opposed spins."]}}